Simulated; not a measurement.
{"formula": "BaMnS2", "space_group": "Cmcm", "property": "Raman spectrum", "method": {"name": "harmonic modes at Γ, from force constants by displacements in r²SCAN+rVV10, and Raman tensors by perturbation theory in PBEsol, with Placzek's formula for a powder's areas at 532 nm and 300 K, off resonance", "program": "The DFT code, with our own scripts for the modes, their symmetries and their areas", "known_error": "In our tests on 11 magnets with a gap, ten of them with a U, half of 62 measured Raman lines were met within 1.2%, and nine in ten within 3.8%."}, "notes": ["Strongest means of largest area. Widths aren't calculated, and a narrow line may stand taller.", "At third order the DFT code takes a magnet only in a GGA without a U, whose gap is usually far too narrow, and the response may then be several times too large. So the lines' areas, the permittivity and any longitudinal frequency are unsettled, and nothing that rests on them counts as a value.", "Only a few kinds of bond are examined in naming a mode's motion, so it may also stretch others.", "The magnetic order has less symmetry than the atoms, and the modes are averaged over its domains, so any splitting that it causes is left out.", "Scattering by magnons is left out.", "The remaining notes are on the crystal's structure and ground state.", "A non-collinear magnetic order, of which none was calculated, may be lower.", "Without a U, the gap in r²SCAN+rVV10 of a compound with moments on an open d shell can be several times too narrow.", "r²SCAN+rVV10 can choose the wrong magnetic order, or give one to a crystal that really has none."], "caution": "Some of these results are doubtful; see the notes after them.", "structure": {"cell": {"a": 4.102, "b": 13.968, "c": 6.96}, "sites": [["Ba", "4c", 0, 0.3761, 0.25], ["Mn", "4c", 0, 0.1127, 0.25], ["S", "4a", 0, 0, 0], ["S", "4c", 0, 0.701, 0.25]], "relaxed_in": "r²SCAN+rVV10", "starting_structure": "a calculated one from the Materials Project"}, "values": {"lines_allowed_by_symmetry": 9, "strongest_line_cm-1": null, "strongest_line_percent_of_area": null, "strongest_line_efficiency_1e-9_per_cm_per_sr": null, "total_efficiency_1e-9_per_cm_per_sr": null, "lines": [{"frequency_cm-1": 69, "symmetry": "B3g", "area_percent_of_strongest": null, "kinetic_energy_and_motion": "Ba 92%"}, {"frequency_cm-1": 80, "symmetry": "B1g", "area_percent_of_strongest": null, "kinetic_energy_and_motion": "Ba 85%"}, {"frequency_cm-1": 87, "symmetry": "Ag", "area_percent_of_strongest": null, "kinetic_energy_and_motion": "Ba 86%"}, {"frequency_cm-1": 103, "symmetry": "B1g", "area_percent_of_strongest": null, "kinetic_energy_and_motion": "Mn 63%, S 22%, Ba 15%"}, {"frequency_cm-1": 123, "symmetry": "B3g", "area_percent_of_strongest": null, "kinetic_energy_and_motion": "S 89%"}, {"frequency_cm-1": 180, "symmetry": "Ag", "area_percent_of_strongest": null, "kinetic_energy_and_motion": "S 45%, Mn 42%"}, {"frequency_cm-1": 194, "symmetry": "B3g", "area_percent_of_strongest": null, "kinetic_energy_and_motion": "Mn 89%"}, {"frequency_cm-1": 262, "symmetry": "Ag", "area_percent_of_strongest": null, "kinetic_energy_and_motion": "S 52%, Mn 48%; stretches Mn–S"}, {"frequency_cm-1": 305, "symmetry": "B1g", "area_percent_of_strongest": null, "kinetic_energy_and_motion": "S 73%, Mn 26%; stretches Mn–S"}], "optical_modes_by_where_symmetry_allows_them": {"Raman": "3Ag + 3B1g + 3B3g", "infrared": "4B1u + 4B2u + 3B3u", "neither Raman nor infrared": "Au"}, "mean_electronic_permittivity_in_PBEsol": null}, "ground_state": {"method": "r²SCAN+rVV10", "program": "dft", "energy_above_hull_meV_per_atom": 0, "magnetic_order": "antiferromagnetic"}, "notes_on_the_results": {"notes": ["By the unsettled areas, the line of largest area, at 180 cm⁻¹ and of symmetry Ag, has an efficiency of 1261 × 10⁻⁹ per cm and steradian, and 26% of the area of all the lines. Together, they have 4840 × 10⁻⁹ per cm and steradian.", "The line at 87 cm⁻¹ is 96% as strong as the strongest, so a small error could make them change places.", "In the vibration at 180 cm⁻¹, with the largest move of an atom taken as 0.1 Å, the first-order changes of length include +0.01 to +0.05 Å for Mn–S (2.35 to 2.39 Å long, and changing most at 2.35) and −0.10 to +0.02 Å for Ba–S (3.19 to 3.64 Å long, and changing most at 3.19).", "For the three strongest lines by the unsettled areas, the sites with at least 15% of the kinetic energy are: S2 (45%) and Mn (42%) in the Ag line at 180 cm⁻¹; Ba (86%) in the Ag line at 87 cm⁻¹; S2 (52%) and Mn (48%) in the Ag line at 262 cm⁻¹. An element's sites are numbered in the structure's order.", "With a least direct gap of only 1.27 eV in PBEsol, the Raman strengths are rough, and in our test a gap of 1.2 eV gave ZnO the wrong strongest line. They grow fast as a gap narrows, so any error in the gap shows in them, and a laser of 2.33 eV that is near the real gap, or above it, gives other strengths, by resonance.", "In its harmonic spectrum, by frozen waves, a mode at Γ or on the zone's boundary is too soft, beside the calculation's noise, to be sure of its frequency or that it's real.", "The remaining notes are on the crystal's structure and ground state.", "The crystal's relaxation began in space group Pnma with 16 atoms in the primitive cell, and ended within 0.03 Å of the higher symmetry of space group Cmcm."]}, "run_times": {"this_property": ["r²SCAN+rVV10 finite-difference Γ-point phonons with their ground state (32 atoms, 24 k-points, spin-polarised): 7.2 min on 16 vCPUs (AMD EPYC).", "PBEsol single point, 2 runs (32 atoms, spin-polarised): 22 s (18 k-points) and 27 s (48 k-points) on 16 vCPUs (Intel Xeon).", "PBEsol DFPT Raman tensors and χ⁽²⁾ with their ground state (32 atoms, 24 k-points, 144-point k-mesh for the field's response in a reduced basis, spin-polarised): 2.1 h on 32 vCPUs (Intel Xeon).", "PBEsol single point with band energies, 2 runs (32 atoms, 48 k-points, spin-polarised): 16 s (bands at 5 k-points) and 64 s (bands at 46 k-points) on 16 vCPUs.", "Together these used 69 vCPU-hours."]}}